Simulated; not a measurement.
{"formula": "ScAg2", "space_group": "I4/mmm", "property": "relaxed structure and ground state", "method": {"name": "HSEsol", "program": "dft", "in_general": "The crystal is relaxed with density functional theory in a plane-wave PAW code, using HSEsol, a hybrid of PBEsol with a quarter of exact exchange at short range, with spin. DFT starts from a learned potential's guess (PET-MAD or PET-OMat) where that lies near the starting structure, and from the starting structure too where the guess goes far. A few collinear magnetic orders are tried wherever a moment survives, and the relaxation keeps the starting symmetry unless such an order lowers it. All this is at 0 K, for perfectly ordered crystals, without zero-point energy, spin–orbit coupling, a Hubbard U or long-range dispersion forces. Here r²SCAN relaxes each crystal first and searches its magnetic orders. HSEsol then relaxes it again on a coarser k-mesh, and its energy is corrected to the usual mesh by the change that r²SCAN shows between the two. In HSE06, where we tested it, that leaves an error of about 2 meV per atom in an insulator, and up to 20 in a metal. Where both functionals give a crystal no moments and a gap of over 0.15 eV, and r²SCAN shows that the coarser mesh displaces its structure, that is corrected in the same way.", "caveats": ["HSEsol keeps HSE06's screening length, which HSE06's authors chose partly by its agreement with 13 solids' measured band gaps."]}, "notes": ["HSEsol began from r²SCAN's result, and ran on a coarser k-mesh. Its energy is corrected to the usual mesh by the change that r²SCAN shows between the two, which in a metal leaves it uncertain by 5 to 20 meV per atom."], "structure": {"cell": {"a": 3.502, "c": 8.865}, "sites": [["Sc", "2a", 0, 0, 0], ["Ag", "4e", 0, 0, 0.3327]], "relaxed_in": "HSEsol", "starting_structure": "a calculated one from the Materials Project", "before_relaxation": {"space_group": "I4/mmm", "cell": {"a": 3.538, "c": 8.926}, "sites": [["Sc", "2a", 0, 0, 0], ["Ag", "4e", 0, 0, 0.3334]]}}, "values": {"volume_Å3_per_atom": 18.12, "density_g_per_cm3": 7.96, "formation_energy_eV_per_atom": -0.326, "band_gap_eV": 0.0, "magnetic_order": "none"}, "notes_on_the_results": {"notes": ["Relaxed ScAg₂: space group I4/mmm, 3 atoms in the primitive cell, 18.12 Å³ per atom, 7.96 g/cm³", "Neighbours: Sc has 10 Ag (8 at 2.89 and 2 at 2.95 Å) and 4 Sc at 3.50 Å. Ag has 5 Ag (4 at 2.88 and 1 at 2.97 Å) and 5 Sc (4 at 2.89 and 1 at 2.95 Å).", "Formation energy: −0.326 eV per atom, from hcp Sc (space group P6_3/mmc, ferromagnetic in the lowest state that our search found in HSEsol, unlike the real metal) and fcc Ag (space group Fm-3m).", "Magnetism: no moments. No lower state with moments came from a search in r²SCAN.", "r²SCAN had relaxed the crystal to 18.55 Å³ per atom.", "Band gap (HSEsol): none, so it is a metal."]}, "run_times": {"this_calculation": ["r²SCAN single point, 10 runs: from 3 s (3 atoms, 512 k-points) to 15 s (6 atoms, 288 k-points, spin-polarised, light settings) on 4 vCPUs (AMD EPYC), summing to 79 s.", "r²SCAN relaxation (3 atoms, 864 k-points, 6 steps): 8 s on 4 vCPUs (AMD EPYC).", "r²SCAN relaxation (3 atoms, 4,000 k-points, 5 steps): 8 s on 16 vCPUs (AMD EPYC).", "HSEsol relaxation (3 atoms, 512 k-points, 5 steps): 39 min on 16 vCPUs (AMD EPYC).", "Together these used 10 vCPU-hours."]}}